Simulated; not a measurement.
{"formula": "Zr2TiZn3", "space_group": "P4/mmm", "property": "relaxed structure and formation energy", "method": {"name": "r²SCAN", "program": "dft", "known_error": "On alloys and other crystals with few anions or none in our tests, it missed measured formation enthalpies by 0.05 eV per atom and volumes by 1.5% on average. Its competing phases and elements may have used any of our builds. Put on one zero, their energies agreed within 0.13 meV per atom in nine of ten, but about one magnetic run in fifty ended in another state."}, "notes": ["A learned potential took the relaxation's first steps, and DFT finished it. No distortion of lower symmetry was looked for, except any that an order of spins or orbitals brings, so the crystal may be unstable against one.", "The hull is built from a list of measured and predicted phases of these elements, in the same method. Most of those were relaxed by a learned potential and then loosely by DFT, which in a few left the potential's cell as it was.", "In our tests the cohesive energies of 22 transition metals missed by 0.4 eV per atom on average, and a compound carries its elements' errors in proportion.", "The states at the Fermi level are averaged over about 0.1 eV.", "A label such as Zn1 counts that element's sites, in the structure's order.", "The formation energy is relative to ω-Zr (lower in r²SCAN than its usual form), ω-Ti (lower in r²SCAN than its usual form) and hcp Zn.", "Our list of phases has no other structure of this formula, so none was compared."], "structure": {"cell": {"a": 3.244, "c": 9.852}, "sites": [["Zr", "2g", 0, 0, 0.3262], ["Ti", "1a", 0, 0, 0], ["Zn", "1d", 0.5, 0.5, 0.5], ["Zn", "2h", 0.5, 0.5, 0.1467]], "relaxed_in": "r²SCAN", "before_relaxation": {"source": "a calculated one from the Alexandria database", "space_group": "P4/mmm", "cell": {"a": 3.267, "c": 9.903}, "sites": [["Zr", "2g", 0, 0, 0.3261], ["Ti", "1a", 0, 0, 0], ["Zn", "1d", 0.5, 0.5, 0.5], ["Zn", "2h", 0.5, 0.5, 0.1469]]}}, "values": {"formation_energy_eV_per_atom": -0.286, "energy_above_hull_meV_per_atom": 17, "cohesive_energy_eV_per_atom": 3.7, "band_gap_eV": 0.0, "states_at_fermi_level_per_eV_per_atom": 0.2, "unenhanced_sommerfeld_coefficient_mJ_per_K2_per_mol_of_atoms": 0.48, "density_g_per_cm3": 6.83, "volume_Å3_per_atom": 17.28, "magnetic_order": "none", "dimensions_of_bonding": 3, "is_polar": false, "nearest_neighbours_Å": {"Ti–Zn": 2.71, "Zr–Zn": 2.86}, "neighbours": {"Zr": "8 Zn (4 at 2.86 and 4 at 2.90 Å), 1 Ti at 3.21 Å and 5 Zr (4 at 3.24 and 1 at 3.42 Å)", "Ti": "8 Zn at 2.71 Å, 2 Zr at 3.21 Å and 4 Ti at 3.24 Å", "Zn1": "8 Zr at 2.86 Å and 4 Zn at 3.24 Å", "Zn2": "4 Ti at 2.71 Å, 5 Zn (1 at 2.89 and 4 at 3.24 Å) and 4 Zr at 2.90 Å"}, "lowest_mixture_of_other_formulas": [{"formula": "ZrZn", "space_group": "Pm-3m", "share_of_atoms": 0.667, "formation_energy_eV_per_atom": -0.322, "structure_is_from": "the Materials Project"}, {"formula": "TiZn", "space_group": "P4/mmm", "share_of_atoms": 0.333, "formation_energy_eV_per_atom": -0.263, "structure_is_by_analogy": true}], "energy_above_that_mixture_meV_per_atom": 17}, "notes_on_the_results": {"notes": ["The relaxed crystal is itself among the listed phases, one from Alexandria.", "No lower state came from starting with parallel or opposed spins.", "It has no gap, as the valence and conduction bands overlap, by at least 0.41 eV."]}, "run_times": {"relaxation_and_ground_state": ["The learned potential PET-MAD, first guess at the structure, which DFT may not use (6 atoms): 14 s on 4 vCPUs (AMD EPYC).", "r²SCAN single point, 12 runs: from 6 s (6 atoms, 100 k-points, spin-polarised) to 34 s (12 atoms, 200 k-points, spin-polarised, light settings) on 4 vCPUs (AMD EPYC), summing to 2.5 min.", "r²SCAN relaxation (6 atoms, 384 k-points, 5 steps): 12 s on 4 vCPUs (AMD EPYC).", "r²SCAN single point with band energies, 3 runs (6 atoms, 432 k-points): from 8 s (bands at 10 k-points) to 13 s (bands at 205 k-points) on 4 vCPUs (AMD EPYC), summing to 30 s.", "r²SCAN single point with band energies (6 atoms, 432 k-points, bands at 627 k-points): 11 s on 16 vCPUs (AMD EPYC).", "Together these used 17 vCPU-minutes."]}}